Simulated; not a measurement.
{"formula": "CoTa3S6", "space_group": "P6_322", "property": "electric field gradients and quadrupole couplings", "method": {"name": "r²SCAN", "program": "dft", "known_error": "In our tests on 74 crystals, none a known magnet or with a U, 83 quadrupole couplings lay typically 10% from the measured ones, but small ones can be far off, and in four salts with nearly degenerate d orbitals Fe's Mössbauer splittings were mostly 1.6 to 3 times too large."}, "notes": ["The gradients are for atoms at rest. Vzz is the tensor's principal value of largest size. A coupling is the size of eQVzz/h, for the isotope's tabulated quadrupole moment Q (Stone, IAEA, INDC(NDS)-0833, 2021). A site's number counts its element's sites in the structure's order.", "Spin–orbit coupling is left out, which can move the gradients at and beside Ta. In our tests it moved some heavy elements' by next to nothing, and Bi's in Bi₂Se₃ by over half.", "The remaining notes are on the crystal's structure and ground state.", "Without a U, r²SCAN can turn an insulating sulfide or selenide with moments into a metal, as r²SCAN did GaV₄S₈ in our tests, though most such metals had no gap in HSE06 either.", "r²SCAN can give a metal moments that are too large, or that the real one lacks, and can choose the wrong order."], "caution": "Some of these results are doubtful; see the notes after them.", "values": {"sites": {"Co": {"Vzz_1e21_V_per_m2": 4.66, "asymmetry": 0.05, "Vzz_axis": "along c", "isotope": "59Co", "quadrupole_coupling_size_MHz": 47.3, "highest_NQR_line_MHz": 10.1}, "Ta1": {"Vzz_1e21_V_per_m2": -9.32, "asymmetry": 0.02, "isotope": "181Ta", "quadrupole_coupling_size_MHz": 715, "highest_NQR_line_MHz": 153}, "Ta2": {"Vzz_1e21_V_per_m2": -8.75, "asymmetry": 0.08, "isotope": "181Ta", "quadrupole_coupling_size_MHz": 671, "highest_NQR_line_MHz": 144}, "S": {"Vzz_1e21_V_per_m2": 3.23, "asymmetry": 0.44, "isotope": "33S", "quadrupole_coupling_size_MHz": 5.43, "highest_NQR_line_MHz": 2.8}}}, "structure": {"cell": {"a": 5.771, "c": 12.031}, "sites": [["Co", "2c", "1/3", "2/3", 0.25], ["Ta", "2a", 0, 0, 0], ["Ta", "4f", "1/3", "2/3", 0.5016], ["S", "12i", 0.0004, 0.3326, 0.1294]], "relaxed_in": "r²SCAN", "starting_structure": "a calculated one from the Materials Project"}, "ground_state": {"method": "r²SCAN", "program": "dft", "energy_above_hull_meV_per_atom": 0, "magnetic_order": "antiferromagnetic", "kind_of_order_is_decided_in_this_method": false}, "notes_on_the_results": {"notes": ["Among the atoms of Co, Vzz lies along 2 different directions.", "By Löwdin's projections, Co's d orbitals hold 7.65 electrons, and dxy + dx²−y² − (dxz + dyz)/2 − dz² is +0.21, with z along the axis of Vzz. These counts move charge from anions to cations, so they compare only between sites with like neighbours, and to about 0.03 electron. A positive imbalance makes Vzz more positive, but uneven p orbitals, which aren't counted, often outweigh it.", "At Ta1, Ta2 and S, a coarser mesh of k-points may change the gradient by up to a quarter, or by 0.04 × 10²¹ V/m² where it is small.", "The gradients are those of the magnetic state, whose order, uneven filling of the orbitals or slight distortion can give a site a gradient or an asymmetry that the structure's symmetry forbids. Where it makes a site's atoms differ, the largest is given. Vzz runs from +3.12 to +3.23 at S. An NQR line leaves out the hyperfine field of that order, which would split it.", "The remaining notes are on the crystal's structure and ground state.", "The magnetic order is undecided, since the lowest states are too close to rank with confidence.", "In its magnetic order, a distortion shifts atoms by up to 0.01 Å, which is averaged out in the structure that is given."]}, "run_times": {"this_property": ["r²SCAN single point with electric field gradients, 2 runs (40 atoms, spin-polarised): 5.1 min (90 k-points) and 7.4 min (144 k-points) on 16 vCPUs (Intel Xeon).", "r²SCAN single point (40 atoms, 200 k-points, spin-polarised): 11 min on 16 vCPUs (Intel Xeon).", "Together these used 6.1 vCPU-hours."]}}